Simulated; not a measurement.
{"formula": "CaSc2Ga6", "space_group": "P6/mmm", "property": "optical response and colour of a metal", "method": {"name": "r²SCAN", "program": "dft", "known_error": "In our tests on 21 metals, its reflectance near 633 nm missed the measured one by 4 percentage points in the median, but by 19 to 28 in copper, TiN and AuAl₂, and in an earlier test by 38 in VN."}, "notes": ["The spectrum is that of independent particles, without local fields or spin–orbit coupling. The free electrons' damping isn't calculated, but taken as 0.1 eV. The transitions between bands are smeared by 0.1 eV, and their lifetimes, which would smooth peaks and dips, are left out.", "A reflectance is a flat surface's at normal incidence, and the colour is that of its mirror reflection in daylight. They and ε are means over polarisations. The film is free-standing and has that mean ε, and the sunlight is AM1.5G. The sphere is far smaller than the wavelength, and a value for a range is a mean over photon energy.", "The lowest plasmon is taken as the first energy at which ε₁ rises through zero with an ε₂ under 2, or under 5 if that zero is sharp. The strongest peak of energy loss can lie far higher. Over 8 eV ε₁ often grazes zero, so the plasmon can be many eV wide, and another zero could have counted. Its energy hasn't been tested against measurement."], "values": {"unscreened_plasma_energy_of_free_electrons_eV": 4.79, "least_unscreened_plasma_energy_over_polarisations_eV": 4.21, "polarisation_of_plasmon_and_onset": "along c", "lowest_plasmon_eV": 14.52, "interband_onset_eV": null, "reflectance_percent": {"450 nm": 56, "550 nm": 56, "633 nm": 56, "650 nm": 56}, "permittivity_at_633_nm": {"ε1": 4.5, "ε2": 26}, "interband_ε2": {"0.5 eV": 35, "0.75 eV": 26, "1 eV": 23, "1.25 eV": 20, "1.5 eV": 18, "2 eV": 26, "3 eV": 16, "5 eV": 8.2}, "colour_CIELAB": {"L*": 80, "a*": 1, "b*": 0, "C*": 1}, "sunlight_absorbed_by_an_opaque_piece_percent": 42, "daylight_through_a_10_nm_film_percent": 18, "width_of_hyperbolic_range_eV": 0.0, "absorption_of_a_small_sphere_in_water_um2_per_um3": {"400 to 700 nm": 13, "700 to 1350 nm": 5.2}, "mean_interband_ε2_from_800_to_2500_nm": 24}, "structure": {"cell": {"a": 7.426, "c": 3.522}, "sites": [["Ca", "1a", 0, 0, 0], ["Sc", "2c", "1/3", "2/3", 0], ["Ga", "6k", 0.3371, 0, 0.5]], "relaxed_in": "r²SCAN", "starting_structure": "a calculated one from the Alexandria database"}, "ground_state": {"method": "r²SCAN", "program": "dft", "energy_above_hull_meV_per_atom": 59, "magnetic_order": "none"}, "notes_on_the_results": {"notes": ["The free electrons' plasma energy is 4.79 eV (4.2 across c and 5.8 along c). The plasmon is given for light polarised along c, where the crystal conducts best. That polarisation's ε₁ first rises through zero at 2.35 eV, but with an ε₂ of 16 that is too damped to count as a plasmon. The lowest zero that is sharp, or has little loss, is the plasmon at 14.52 eV.", "Up to 8 eV, the mean ε₂ of the transitions between bands has a local peak of 26 at 2.0 eV. For light polarised along c, the ε₂ of the transitions between bands is already over 1 at 0.3 eV, the lowest energy that is looked at, so no onset is given. A clear window, in which it stays under 1 just above the plasmon, is looked for only where the plasmon lies under 5 eV.", "At 633 nm, by axis, ε is 7.8 + 31i across c and −2.1 + 16i along c. Depending on the polarisation, it reflects 58% across c and 53% along c, a contrast of 5 points.", "The absorption of a small sphere of it in water has no strong, clear peak between 0.5 and 5 eV, but rises to 64 μm² per μm³ by 5 eV. The sphere's plasmon needs ε₁ near −3.5 and a small ε₂.", "From 1.05 eV to 2.34 eV, ε₁ is negative for one polarisation and positive for another, and that is the widest of several such stretches. But to count as hyperbolic it has to be larger in size than ε₂ in both, and no such range is 0.05 eV wide. Within that stretch it comes nearest at 1.36 eV, where ε is 8.8 + 18i across c and −12 + 26i along c."]}, "run_times": {"this_property": ["r²SCAN single point with independent-particle optics (9 atoms, 432 k-points, 122 bands, k·p interpolation between the k-points): 76 s on 4 vCPUs (AMD EPYC)."]}}